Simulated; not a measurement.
{"formula": "MnGeAs2", "space_group": "I-42d", "property": "relaxed structure and ground state", "method": {"name": "PBEsol", "program": "VASP 6.6.1", "in_general": "The crystal is relaxed with density functional theory in VASP, a plane-wave PAW code, using PBEsol, a GGA functional, with spin. DFT starts from a learned potential's guess (PET-MAD or PET-OMat) where that lies near the starting structure, and from the starting structure too where the guess goes far. A few collinear magnetic orders are tried wherever a moment survives, and the relaxation keeps the starting symmetry unless such an order lowers it. All this is at 0 K, for perfectly ordered crystals, without zero-point energy, spin–orbit coupling, a Hubbard U or long-range dispersion forces. VASP gives the energies, forces and stresses, and our own optimiser moves the atoms and the cell, with the stress corrected for the finite cutoff."}, "structure": {"cell": {"a": 5.734, "c": 10.916}, "sites": [["Mn", "4a", 0, 0, 0], ["Ge", "4b", 0, 0, 0.5], ["As", "8d", 0.2499, 0.25, 0.125]], "relaxed_in": "PBEsol", "starting_structure": "a calculated one from the Alexandria database", "before_relaxation": {"space_group": "I-42d", "cell": {"a": 5.791, "c": 11.388}, "sites": [["Mn", "4a", 0, 0, 0], ["Ge", "4b", 0, 0, 0.5], ["As", "8d", 0.2445, 0.25, 0.125]]}}, "values": {"volume_Å3_per_atom": 22.43, "density_g_per_cm3": 5.13, "formation_energy_eV_per_atom": 0.116, "band_gap_eV": 0.41, "least_direct_gap_eV": 0.65, "magnetic_order": "antiferromagnetic", "net_spin_moment_μB_per_formula_unit": 0.0, "largest_atomic_spin_moment_μB": 3.55}, "notes_on_the_results": {"notes": ["Relaxed MnGeAs₂: space group I-42d, 8 atoms in the primitive cell, 22.43 Å³ per atom, 5.13 g/cm³", "Neighbours: Mn has 4 As at 2.44 Å [MnAs₄ tetrahedron]. Ge has 4 As at 2.44 Å [GeAs₄ tetrahedron]. As has 2 Mn at 2.44 Å and 2 Ge at 2.44 Å. The shortest Mn–Mn distance is 3.96 Å, Mn–Ge 3.96 Å and Ge–Ge 3.96 Å.", "Formation energy: 0.116 eV per atom, from α-Mn (space group I-43m, taken as ferrimagnetic, unlike the real metal), Ge (space group Fd-3m) and grey As (space group R-3m).", "Magnetism: antiferromagnetic, with no net moment. Spins are opposed in all of the Mn–Mn pairs at 3.96 Å and in none at 5.73 Å. The spins form alternating (001) layers, 2.7 Å apart. The moments within atomic spheres, whose radii are about 0.4 of each atom's shortest bond and so grow with it, are Mn ±3.55 μB.", "This is the lowest state found from seven collinear starts. On the structure relaxed from parallel spins, rougher runs with fewer k-points give the states these energies in meV per Mn, by the share of Mn–Mn pairs that are opposed: this order (all at 3.98 Å, none at 5.68 Å and all at 6.93 Å), −115; 3/4 at 3.98 Å, half at 5.68 Å and 1/4 at 6.93 Å, −94; 3/4 at 3.98 Å, half at 5.68 Å and half at 6.93 Å, −82; half at 3.98 Å, none at 5.68 Å and half at 6.93 Å, −37; parallel, 0. With each relaxed and with the full k-points, this state lies 169 meV per Mn below parallel spins. The list leaves out further states, from −35 up. In the list, the states at −94, −82, −37 and 0 are metals.", "Band gap (PBEsol): 0.41 eV, indirect, from the zone-boundary point k = (0.5, 0.5, 0.5) to the zone-boundary point k = (0, 0, 1). The least direct gap is 0.65 eV, at a point near k = (0, 0, 0.44). Here k is in the reciprocal axes of the conventional cell."]}, "run_times": {"this_calculation": ["The learned potential PET-OMat, first guess at the structure, which DFT may not use (8 atoms): 14 s on 4 vCPUs (AMD EPYC).", "VASP, PBEsol single point, 6 runs (8 atoms, spin-polarised): from 46 s (32 k-points, light settings) to 1.8 min (245 k-points) on 16 vCPUs, summing to 6.7 min.", "VASP, PBEsol single point, 5 runs (spin-polarised, light settings): from 3.0 min (16 atoms, 64 k-points) to 14 min (32 atoms, 32 k-points) on 32 vCPUs (AMD EPYC), summing to 28 min.", "The learned potential PET-OMat, finite-difference Hessian to precondition DFT's relaxation, 2 runs (8 atoms): 7 to 9 s each on 4 vCPUs (Intel Xeon).", "VASP, PBEsol relaxation, 2 runs (8 atoms, spin-polarised): 3.8 min (75 k-points, 5 steps) and 6.3 min (5×5×5 k-mesh, 6 steps) on 16 vCPUs (Intel Xeon).", "VASP, PBEsol single point with band energies (8 atoms, 147 k-points, bands at 129 k-points, spin-polarised): 4.8 min on 16 vCPUs (Intel Xeon).", "Together these used 21 vCPU-hours."]}}